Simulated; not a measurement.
{"formula": "Pb2SeI2", "space_group": "R-3m", "property": "refractive index and optical absorption", "method": {"name": "r²SCAN with spin–orbit coupling, by independent particles, with the shift that would give HSE06's gap without the coupling, and without excitons, local fields or phonons", "program": "dft", "known_error": "In our tests it missed 15 measured gaps of compounds of Tl, Pb or Bi by 0.4 eV on average, mostly too low, and eight refractive indices were 4% too high."}, "notes": ["Each transition is smeared by 0.1 eV, which limits how well an onset is placed.", "Local fields would lower the index and the absorption most for light polarised perpendicular to its layers. In our tests on four layered semiconductors, that index less the one within the layers was 0.2 to 0.6 too high, so a large birefringence may be half the real one, and a small one many times too small or of the wrong sign.", "In our tests on five halides of Tl or Pb, HSE06's gap with the coupling was 0.4 to 1.0 eV narrower than the measured one.", "The remaining notes are on the crystal's structure and ground state.", "Without spin–orbit coupling, the gap in r²SCAN+rVV10 of a compound of Pb, Bi or Po can be far wider than the real one, as it is in PbTe and Bi₂Te₃.", "With spin–orbit coupling a gap in r²SCAN+rVV10 is usually too narrow, so it needn't be nearer the real one than the gap without."], "caution": "Some of these results are doubtful; see the notes after them.", "values": {"refractive_index_at_long_wavelengths": 3.15, "electronic_permittivity": 9.94, "refractive_index_at_589_nm": 4.19, "refractive_index_at_589_nm_by_polarisation": {"across c": 4.3, "along c": 3.97}, "birefringence_at_long_wavelengths": 0.141, "birefringence_at_589_nm": 0.338, "abbe_number": null, "onset_of_direct_absorption_at_1_per_μm_eV": 1.27, "onset_above_band_gap_eV": 0.11, "onset_of_direct_absorption_at_10_per_μm_eV": 2.08, "direct_absorption_at_589_nm_per_μm": 12, "efficiency_of_an_ideal_solar_cell_0.5_μm_thick_by_direct_absorption_percent": 29.1}, "structure": {"cell": {"a": 4.444, "c": 31.991}, "sites": [["Pb", "6c", 0, 0, 0.3872], ["Se", "3a", 0, 0, 0], ["I", "6c", 0, 0, 0.2185]], "relaxed_in": "r²SCAN+rVV10", "starting_structure": "a calculated one, made by putting other elements into a structure from the Materials Project or the Crystallography Open Database and relaxing it with the learned potential PET-OMat"}, "ground_state": {"method": "r²SCAN+rVV10", "program": "dft", "energy_above_hull_meV_per_atom": 8, "magnetic_order": "none"}, "notes_on_the_results": {"notes": ["Every transition is moved up by 0.22 eV, which without the coupling would make the least direct gap 1.86 eV, as in HSE06. The coupling narrows r²SCAN's least direct gap by 0.70 eV, to 0.94 eV, which the shift makes 1.16 eV. It narrows r²SCAN's band gap by 0.70 eV, and the same change turns the 1.86 eV in HSE06 into 1.16 eV.", "Some polarisation reaches 1 per μm at 1.23 eV, and at 1.77 eV all of them do, a spread of 0.53 eV. By axis, it is first reached at 1.23 eV across c and 1.77 eV along c.", "Up to 8 eV, the mean ε₂, smoothed by 0.1 eV, has a peak of 17 at 3.3 eV.", "Light of 589 nm lies above the direct gap, so the index there is the real part of a complex one, which we haven't tested and which can change fast with the wavelength. The mean index rises by 0.0656 from 656 to 486 nm, for an Abbe number of 48.7, which doesn't count, since the crystal absorbs at or near those wavelengths.", "Sunlight (AM1.5G) offers 42.0 mA/cm² above the band gap of 1.16 eV, of which a film 500 nm thick on a mirror, with no reflection at its front, absorbs 36.7. With only the radiative loss of a perfect absorber with that gap, a film's efficiency would be 29.1%.", "Without the coupling, by the same functional and shift, absorption would reach 1 per μm at 2.34 eV, which is 0.48 eV above its band gap of 1.86 eV; the spread between polarisations would be 0.37 eV; at 589 nm the absorption would be 0.43 per μm and the index 3.41; a film's efficiency would be 15.5%."]}, "run_times": {"this_property": ["r²SCAN single point, 2 runs (5 atoms): 5 s (50 k-points) and 8 s (338 k-points) on 4 vCPUs (AMD EPYC).", "r²SCAN single point with band energies, 2 runs (5 atoms, 50 k-points): 8 s (bands at 7 k-points) and 9 s (bands at 48 k-points) on 4 vCPUs.", "HSE06 single point with band energies (5 atoms, 50 k-points, bands at 2 k-points): 9 s on 16 vCPUs (Intel Xeon 6975P-C).", "r²SCAN+SOC single point with band energies (5 atoms, 50 k-points, with a search for the band edges over many further k-points): 8 s on 16 vCPUs (AMD EPYC).", "r²SCAN+SOC single point with independent-particle optics (5 atoms, 121 k-points, 7,744-point k-mesh for the optics, 142 bands): 5.3 min on 16 vCPUs (AMD EPYC).", "r²SCAN single point with independent-particle optics (5 atoms, 121 k-points, 7,744-point k-mesh for the optics, 71 bands): 37 s on 16 vCPUs (AMD EPYC).", "r²SCAN single point with independent-particle optics (5 atoms, 100 k-points, 71 bands, k·p interpolation between the k-points): 37 s on 4 vCPUs (AMD EPYC).", "Together these used 1.7 vCPU-hours."]}}